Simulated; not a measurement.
{"formula": "Bi5O7(NO3)", "space_group": "P2_1/c", "property": "point defect", "of": {"defect": "interstitial O"}, "method": {"name": "DD-RSH-CAM supercell at one k-point, with the atoms held where r²SCAN left them after a search in PBEsol, and corrected for its size", "program": "VASP 6.6.1, with our DFT code for the band gap and the permittivities, and pydefect 0.10.1 for the correction"}, "notes": ["Charges from 0 to −2 were calculated, in a supercell of 128 atoms whose images lie 8.7 Å apart. There, at one mean-value k-point, away from Γ, VASP relaxed nine defect structures with PBEsol, and then, with r²SCAN, the best at each charge that the defect held. A relaxation stops, often at its first step in the second functional, once it is predicted to gain under 4 meV more in the first or 8 meV in the second, and that gain is counted. One that runs out of steps may have up to 50 meV left. The size correction (after Kumagai and Oba) uses a static permittivity of 18 to 24 by axis.", "VASP then ran DD-RSH-CAM on four of the defect's structures and on the perfect cell, with the atoms held. Those are the states that were stable in r²SCAN or might become so, and the hybrid hasn't tested any other charge. The valence-band top is the perfect cell's highest level, moved by r²SCAN's step from its k-point to the true top, and the gap of 5.0 eV is DD-RSH-CAM's by our DFT code. These values leave out spin–orbit coupling, which narrows the ground state's gap by 0.06 eV. DD-RSH-CAM's share of exact exchange falls from 100% at short range to 22% at long range, which is the inverse of the crystal's electronic permittivity, and is half way between at 0.4 Å.", "The exact exchange is cut off at 8.0 Å, the radius of a sphere of the supercell's volume, but the nearest images lie only 8.7 Å apart. A bond's or an ion's electrons spread over an Å or two, so they partly exchange with their own copies, which lowers the valence band, and can put a level in DD-RSH-CAM too high in the gap by perhaps 0.2 eV.", "Only its likeliest places were calculated, so a lower one may have been missed."], "caution": "Some of these results are doubtful; see the notes after them.", "values": {"stable_charges": null, "transition_levels": null}, "structure": {"cell": {"a": 8.644, "b": 23.362, "c": 5.559, "beta": 108.34}, "sites": [["Bi", "4e", 0.0013, 0.2014, 0.1984], ["Bi", "4e", 0.3018, 0.5613, 0.4132], ["Bi", "4e", 0.3476, 0.6879, 0.905], ["Bi", "4e", 0.3478, 0.189, 0.8778], ["Bi", "4e", 0.3622, 0.0615, 0.4013], ["N", "4e", 0.0035, 0.0741, 0.6867], ["O", "4e", 0.0692, 0.6105, 0.9789], ["O", "4e", 0.0685, 0.5302, 0.7821], ["O", "4e", 0.145, 0.7453, 0.6602], ["O", "4e", 0.1496, 0.083, 0.8171], ["O", "4e", 0.1596, 0.234, 0.6006], ["O", "4e", 0.2525, 0.641, 0.529], ["O", "4e", 0.3986, 0.1455, 0.5705], ["O", "4e", 0.4579, 0.5291, 0.7729], ["O", "4e", 0.4805, 0.7427, 0.7164], ["O", "4e", 0.4877, 0.5968, 0.2937]], "relaxed_in": "r²SCAN", "starting_structure": "a measured one from the Crystallography Open Database"}, "ground_state": {"method": "r²SCAN", "program": "our DFT code", "energy_above_hull_meV_per_atom": 0, "magnetic_order": "none"}, "notes_on_the_results": {"notes": ["Its levels in DD-RSH-CAM aren't settled, since the exact exchange reaches too far for a supercell of this shape.", "Counting from the valence-band top, the study from r²SCAN's energies, in HSE06's gap of 3.9 eV, has (0/−2) at 1.67 eV. That puts (0/−2) 2.25 eV below HSE06's conduction-band bottom.", "These further numbers aren't settled. By DD-RSH-CAM's own states, at 0, −1 and −2, the metastable (−1/−2) lies 2.32 eV above the valence-band top, and (0/−2) lies 2.36 eV above the valence-band top.", "The remaining notes are on the crystal's structure and ground state.", "Without spin–orbit coupling, a wide gap in r²SCAN of an oxide of Bi is typically within about 10% of the measured edge of absorption."], "on_the_method": {"known_error": "This sort of defect wasn't checked systematically, but donors' levels deeper than 0.1 eV were 0.4 eV from measured ones on average, and anion vacancies' 0.2 eV."}}, "run_times": {"this_property": ["Our DFT code, r²SCAN DFPT permittivity and Born charges with their ground state (64 atoms, 12 k-points, further k-points of its own for the field's response): 2.0 min on 16 vCPUs (AMD EPYC).", "Our DFT code, RPA@r²SCAN dielectric matrix at one q-point with its ground state (64 atoms, 2 k-points, 4,445 empty bands, 100 eV screening cutoff): 15 min on 16 vCPUs (AMD EPYC).", "Our DFT code, DD-RSH-CAM single point (64 atoms, 6 k-points): 4.7 min on 32 vCPUs (Intel Xeon).", "Our DFT code, DD-RSH-CAM's screened stand-in single point with band energies (64 atoms, 6 k-points, bands at 1 k-point): 4.9 min on 32 vCPUs (AMD EPYC).", "Our DFT code, r²SCAN single point, 2 runs (64 atoms): 11 s (12 k-points) and 36 s (40 k-points) on 16 vCPUs (AMD EPYC).", "Our DFT code, HSE06 single point with band energies (64 atoms, 6 k-points, bands at 1 k-point): 5.1 min on 32 vCPUs (AMD EPYC).", "Our DFT code, r²SCAN single point with band energies (64 atoms, 20 k-points, bands at 4 k-points): 26 s on 16 vCPUs (AMD EPYC).", "Our DFT code, r²SCAN DFPT Γ-point phonons, permittivity and Born charges with their ground state (64 atoms, 12 k-points, further k-points of its own for the field's response): 8.8 min on 16 vCPUs (AMD EPYC).", "Our DFT code, r²SCAN DFPT Γ-point phonons with their ground state (64 atoms, 40 k-points): 58 min on 16 vCPUs (AMD EPYC).", "pydefect, finite-size charge corrections, 20 runs: 2 to 15 s each on 4 vCPUs, summing to 1.9 min.", "Its runs, timed or not, include those on the perfect crystal, and the semilocal search for the defect's structures."]}}